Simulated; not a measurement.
{"material": "amorphous Si₆₈Mg₃₂ oxide", "family": "silicate glasses and oxynitrides", "design": {"base": "Si", "second": "Mg", "second_percent": 32, "third": null, "third_percent": 0, "fourth": null, "fourth_percent": 0, "nitrogen": 0}, "nominal_atomic_percent": {"Mg": 11.94, "O": 62.69, "Si": 25.37}, "method": "The learned potential PET-MAD-S 1.6 cooled 6 melts of about 100 atoms (starting temperature 3700 to 4300 K) at 82 to 95 K/ps, with its pressure corrected to DFT's, to 45% of their starting temperature, and then to 300 K in a few ps. r²SCAN+rVV10 then relaxed each glass's atoms and volume at 0 K. Springs kept the hot anions from pairing. So fast a quench leaves more disorder than a real glass has, and the composition may really crystallise or unmix. VASP then calculated the cells in r²SCAN+rVV10 at one k-point, without spin. A cell counts as relaxed if no force is over 0.15 eV/Å. A learned potential proposes how the ions follow a strain or a field, and directions in which it slides are pinned. That can leave one cell's modulus a fifth too high. The moduli are Voigt's averages, an upper bound. Neighbours are counted within 1.32 times the cation's usual distance to its three nearest anions, and their means are over the cations. The mean bond length averages each kind of bond's median. The formation energy is from the elements' crystals and molecules, whose runs had their own cutoff and k-meshes, with no correction. The electrons' responses are plain r²SCAN's. The spectrum is of independent electrons on a finer mesh, with the empty bands raised by HSE06's shift. Tauc's line is fitted where α is 30,000 to 200,000 per cm, and no gap is given where it ends well below the cells' lowest transitions. The index is at 633 nm, from ε∞ in a finite field, with that spectrum's dispersion.", "check_against_measurements": {"summary": "Against measurements on dense films and bulk glasses of oxides and oxynitrides, this method's mean error, and its root-mean-square error in a change, were: density 1% low and 5% (45 cases); Young's modulus 18% low and 21% (29 cases); index 1% high and 3% (34 cases); dielectric constant κ 3% low and 37% (76 cases); Tauc gap 13% low and 23% (31 cases, and 1 with no value). Over amorphous materials of all sorts, they were 1% high and 2% for 50 bond lengths, and 1% high and 13% for 53 coordination numbers. No formation energy or thermal conductivity was compared.", "properties": {"density": {"bar": "met", "least_change_taken_as_resolved": "12%"}, "Young's modulus": {"bar": "missed, with an error in a change of 21% (23% among films), against a bar of 11% and 64% for predicting no change", "least_change_taken_as_resolved": "26%"}, "refractive index": {"bar": "missed, with an error in a change of 4.1% among films, against a bar of 3.5% and 19% for predicting no change", "least_change_taken_as_resolved": "7%"}, "dielectric constant κ": {"bar": "missed, with an error in a change of 37% (45% among films), against a bar of 15% and 90% for predicting no change", "least_change_taken_as_resolved": "45%"}, "Tauc gap": {"bar": "missed, with an error in a change of 23%, against a bar of 9% and 39% for predicting no change", "least_change_taken_as_resolved": "26%"}, "mean bond length": {"bar": "missed, with an error in a change of 2.7% among films, against a bar of 2% and 22% for predicting no change", "least_change_taken_as_resolved": "4%"}, "mean coordination number": {"bar": "missed, with an error in a change of 13% (15% among films), against a bar of 10% and 69% for predicting no change", "least_change_taken_as_resolved": "17%"}}}, "density_g_per_cm3": {"mean": 2.529, "standard_error": 0.044, "cells": 6}, "youngs_modulus_gpa": {"mean": 75.429, "standard_error": 1.326, "cells": 6}, "refractive_index": {"mean": 1.54, "standard_error": 0.013, "cells": 4}, "static_dielectric_constant": {"mean": 5.848, "standard_error": 0.337, "cells": 4}, "tauc_gap_ev": {"mean": 6.148, "standard_error": 0.086, "cells": 4}, "mean_coordination": {"mean": 4.164, "standard_error": 0.026, "cells": 6}, "mean_bond_length_angstrom": {"mean": 1.757, "standard_error": 0.004, "cells": 6}, "formation_energy_ev_per_atom": {"mean": -2.963, "standard_error": 0.007, "cells": 6}, "reuss_lower_bound_on_youngs_modulus_gpa": 60.73, "neighbours": {"Mg": {"O": {"number": 4.5, "median_distance_angstrom": 2.011}}, "O": {"Mg": {"number": 0.857, "median_distance_angstrom": 2.011}, "Si": {"number": 1.622, "median_distance_angstrom": 1.623}}, "Si": {"O": {"number": 4.007, "median_distance_angstrom": 1.623}}}, "spectrum": {"note": "Near and below the gap it includes the defect states that so fast a quench leaves.", "photon_energy_ev": [5.1, 5.6, 6.1, 6.6, 7.1, 7.6, 8.1, 8.6, 9.1], "epsilon_2": [0.0, 0.005, 0.02, 0.063, 0.127, 0.235, 0.388, 0.529, 0.714]}, "notes_on_the_results": {"remarks": ["HSE06's highest filled and lowest empty levels at Γ, which may be a defect's, lie 5.54, 5.97, 5.67, 4.98 eV apart in the cells. It puts the six levels on each side of the gap 1.13 eV further apart, on average, than r²SCAN does.", "Tauc's line is fitted to the cells' mean r²SCAN spectrum of independent electrons, raised by that much, where α is 30,000 to 200,000 cm⁻¹. α first reaches 10,000 cm⁻¹ at 6.55 eV and 100,000 cm⁻¹ at 8.25 eV.", "The cells' own indices are 1.556, 1.545, 1.557, 1.503, and those cells' mean density is 2.540 g/cm³."]}, "run_times": ["melt and quench on the learned potential PET-MAD-S 1.6, 6 runs (99 to 102 atoms): 3,602 to 6,885 s each on 4 vCPUs (AMD EPYC, Intel Xeon).", "r²SCAN+rVV10 relaxation in VASP, 6 runs (99 to 102 atoms): 209 to 410 s each on 16 vCPUs (AMD EPYC, Intel Xeon).", "r²SCAN response to a field in VASP, 4 runs (99 to 102 atoms): 480 to 950 s each on 16 vCPUs (Intel Xeon).", "r²SCAN+rVV10 force constants in VASP, 4 runs (99 to 102 atoms): 357 to 541 s each on 16 vCPUs (AMD EPYC, Intel Xeon).", "r²SCAN+rVV10 elastic constants in VASP, 6 runs (99 to 102 atoms): 591 to 962 s each on 16 vCPUs (AMD EPYC, Intel Xeon).", "HSE06 levels in VASP, 4 runs (99 to 102 atoms): 97 to 183 s each on 16 vCPUs (AMD EPYC, Intel Xeon).", "r²SCAN optical spectrum in VASP, 4 runs (99 to 102 atoms): 313 to 469 s each on 16 vCPUs (Intel Xeon).", "r²SCAN response to a field in VASP (again, by damped steps, as the Born charges had missed their sum rule) (102 atoms): 2,446 s on 16 vCPUs (AMD EPYC)."]}